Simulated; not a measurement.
{"formula": "Mg2WO5", "space_group": "Cmcm", "property": "Seebeck coefficient against doping and temperature", "of": {"carriers": "electrons"}, "method": {"name": "Boltzmann equation at a constant relaxation time, on r²SCAN's bands with spin–orbit coupling", "program": "The DFT code and BoltzTraP2 26.3.1", "known_error": "In our only tests with gaps over 1 eV in r²SCAN, on three oxides and TiCoSb, whose gaps reach 2.2 eV, it fell short of all 14 measured coefficients, typically by a third. Our checks add no k-points between the lines that a note describes, so a value can occasionally be off by several times what they show, above all where many bands cross near an edge, as in a supercell."}, "notes": ["Each mass is that of one parabolic band with as many electrons and the same conductivity or Seebeck coefficient.", "The values without an axis are for grains of all orientations side by side.", "While one sign of carrier conducts, the coefficient depends on how the relaxation time changes with energy, and not on its length. The second set of values has scattering in proportion to the density of states, which in doped crystals missed measurements by more, nearly always falling short, and sometimes had the wrong sign.", "The highest power factor is sought among the dopings of 10¹⁷ to 10²¹ per cm³ that give the coefficient the carriers' own sign, and leave the Fermi level within 0.5 eV of the gap.", "Doping only moves the Fermi level in the static crystal's bands, which is crude at 10²¹ per cm³. Phonon drag and polarons are left out, and whether the crystal can be so doped or so heated isn't calculated.", "The remaining notes are on the crystal's structure and ground state.", "The gap in r²SCAN is typically 20 to 30% too narrow, by our tests."], "values": {"net_doping_per_cm3": [1e+18, 1e+19, 1e+20, 1e+21], "seebeck_coefficient_microvolt_per_K": {"300 K": [-555, -358, -173, -50], "600 K": [-651, -453, -260, -103], "900 K": [-717, -519, -324, -152]}, "seebeck_coefficient_with_scattering_by_density_of_states_microvolt_per_K": {"300 K": [-501, -305, -124, -3], "600 K": [-587, -389, -196, -33], "900 K": [-646, -448, -252, -79]}, "seebeck_coefficient_by_axis_microvolt_per_K": {"a": {"300 K": [-558, -362, -177, -57], "600 K": [-662, -464, -272, -119], "900 K": [-736, -538, -344, -175]}, "b": {"300 K": [-552, -356, -171, -44], "600 K": [-642, -444, -249, -78], "900 K": [-689, -491, -294, -106]}, "c": {"300 K": [-548, -351, -164, null], "600 K": [-628, -430, -235, null], "900 K": [-676, -478, -281, null]}}, "conductivity_over_relaxation_time_1e18_per_ohm_m_s": {"300 K": [0.018, 0.18, 1.7, 12], "600 K": [0.014, 0.14, 1.4, 10], "900 K": [0.011, 0.11, 1.1, 8.6]}, "conductivity_over_relaxation_time_by_axis_1e18_per_ohm_m_s": {"a": {"300 K": [0.03, 0.3, 2.9, 23], "600 K": [0.026, 0.26, 2.5, 20], "900 K": [0.021, 0.21, 2.1, 18]}, "b": {"300 K": [0.012, 0.12, 1.2, 7.9], "600 K": [0.0096, 0.096, 0.92, 6.2], "900 K": [0.0068, 0.067, 0.65, 4.6]}, "c": {"300 K": [0.011, 0.11, 1.0, null], "600 K": [0.0079, 0.079, 0.74, null], "900 K": [0.0052, 0.052, 0.5, null]}}, "fermi_level_above_the_conduction_band_bottom_eV": {"300 K": [-0.1, -0.04, 0.03, 0.18], "600 K": [-0.27, -0.15, -0.02, 0.15], "900 K": [-0.46, -0.29, -0.1, 0.11]}, "conductivity_mass_in_electron_masses": {"300 K": [1.6, 1.6, 1.7, 2.3], "600 K": [1.9, 2.0, 2.0, 2.7], "900 K": [2.5, 2.5, 2.6, 3.3]}, "seebeck_mass_in_electron_masses": {"300 K": [1.6, 1.6, 1.6, 1.7], "600 K": [1.7, 1.7, 1.7, 1.9], "900 K": [1.9, 1.9, 1.9, 2.1]}, "highest_power_factor_over_relaxation_time_1e10_W_per_m_K2_s": {"300 K": 5.3, "600 K": 12, "900 K": 20}, "doping_at_that_power_factor_per_cm3": {"300 K": 2e+20, "600 K": 4e+20, "900 K": 1e+21}, "seebeck_coefficient_at_that_power_factor_microvolt_per_K": {"300 K": -141, "600 K": -157, "900 K": -155}, "gap_of_these_bands_eV": 2.82}, "structure": {"cell": {"a": 3.804, "b": 10.061, "c": 10.006}, "sites": [["Mg", "8f", 0, 0.1426, 0.0576], ["W", "4c", 0, 0.8223, 0.25], ["O", "4c", 0, 0.2838, 0.25], ["O", "8f", 0, 0.0446, 0.6243], ["O", "8f", 0, 0.2995, 0.5947]], "relaxed_in": "r²SCAN", "starting_structure": "a calculated one from the Alexandria database"}, "ground_state": {"method": "r²SCAN", "program": "dft", "energy_above_hull_meV_per_atom": 74, "magnetic_order": "none"}, "notes_on_the_results": {"notes": ["The bands have a gap of 2.82 eV, against a gap of 2.85 eV without spin–orbit coupling.", "Within 0.3 eV of their bottom, the conduction bands have minima at the zone-boundary point k = (0, 1, 0) (one valley). Here k is in the reciprocal axes of the conventional cell. Valleys with a barrier of under 15 meV between them count as one. Where two bands cross, the interpolation can make the crossing look like a valley.", "The sums count the calculated bands' states within 1.2 eV of the band edges, with BoltzTraP2's limit on the Fermi function's argument (fd._FD_XMAX) set to 60. For the second set, our script finds the mean squared velocity at each energy in bins of 0.005 meV, on up to eight randomly shifted k-meshes.", "BoltzTraP2 interpolated the bands from 549 k-points that symmetry leaves distinct, and misses further points near the edges by about 1 meV. The crystal's lattice planes lie up to 10.0 Å apart, so each k-point near a band edge was put on a line of 16 across the zone, at right angles to those planes. As a check, the sums were repeated with lines of half as many, and with a Fourier series that is smoother from one line to the next, each time with other random shifts. That changes the given tables of Seebeck coefficients and conductivities by 5% or less, with a coefficient's size taken as at least 86 μV/K and at most 500. Any that it changes by over 5%, or doesn't give, is null, as is an axis's coefficient wherever its conductivity is. So is any mass or power factor that rests on one, or itself changes by over 10%, or whose best doping isn't settled."]}, "run_times": {"this_property": ["r²SCAN+SOC single point with band energies, 4 runs (16 atoms, 48 k-points): from 18 s (bands at 50 k-points) to 1.9 min (bands at 210 k-points) on 16 vCPUs, summing to 3.7 min.", "BoltzTraP2, band interpolation and Boltzmann transport, 3 runs (16 atoms, 13 bands): from 21 s (305 irreducible k-points) to 35 s (549 irreducible k-points) on 4 vCPUs (AMD EPYC), summing to 78 s.", "BoltzTraP2, band interpolation and search for valleys (16 atoms, 13 bands, 134 irreducible k-points): 4 s on 4 vCPUs (Intel Xeon).", "Together these used 65 vCPU-minutes."]}}